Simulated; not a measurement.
{"formula": "MnFe3P2", "space_group": "Pmc2_1", "property": "electric field gradients and quadrupole couplings", "method": {"name": "r²SCAN", "program": "dft", "known_error": "In our tests on 74 crystals, none a known magnet or with a U, 83 quadrupole couplings lay typically 10% from the measured ones, but small ones can be far off, and in four salts with nearly degenerate d orbitals Fe's Mössbauer splittings were mostly 1.6 to 3 times too large."}, "notes": ["The gradients are for atoms at rest. Vzz is the tensor's principal value of largest size. A coupling is the size of eQVzz/h, for the isotope's tabulated quadrupole moment Q (Stone, IAEA, INDC(NDS)-0833, 2021). A site's number counts its element's sites in the structure's order.", "The gradients are those of the magnetic state, whose order, uneven filling of the orbitals or slight distortion can give a site a gradient or an asymmetry that the structure's symmetry forbids. Where it makes a site's atoms differ, the largest is given. An NQR line leaves out the hyperfine field of that order, which would split it.", "The remaining notes are on the crystal's structure and ground state.", "r²SCAN puts the magnetic metals Cr, Fe and Co too low in energy beside many of their compounds, so one that has been made can seem unstable, most of all where that element is among its competing phases.", "r²SCAN can give a metal moments that are too large, or that the real one lacks, and can choose the wrong order."], "caution": "Some of these results are doubtful; see the notes after them.", "structure": {"cell": {"a": 3.495, "b": 6.593, "c": 5.899}, "sites": [["Mn", "2a", 0, 0.0781, 0], ["Fe", "2a", 0, 0.3158, 0.3706], ["Fe", "2b", 0.5, 0.1871, 0.6709], ["Fe", "2b", 0.5, 0.4229, 0.0435], ["P", "2a", 0, 0.3744, 0.7431], ["P", "2b", 0.5, 0.1243, 0.2986]], "relaxed_in": "r²SCAN", "starting_structure": "a guess, made by putting other elements into another crystal's structure, and relaxing or resizing it with learned potentials"}, "values": {"sites": {"Mn": {"Vzz_1e21_V_per_m2": 1.67, "asymmetry": 0.92, "Vzz_axis": "along a", "isotope": "55Mn", "quadrupole_coupling_size_MHz": 13.4, "highest_NQR_line_MHz": 3.58}, "Fe1": {"Vzz_1e21_V_per_m2": -0.25, "asymmetry": 0.3}, "Fe2": {"Vzz_1e21_V_per_m2": -1.25, "asymmetry": 0.28}, "Fe3": {"Vzz_1e21_V_per_m2": -3.53, "asymmetry": 0.03}, "P1": {"Vzz_1e21_V_per_m2": 3.08, "asymmetry": 0.71}, "P2": {"Vzz_1e21_V_per_m2": 2.67, "asymmetry": 0.73}}}, "ground_state": {"method": "r²SCAN", "program": "dft", "energy_above_hull_meV_per_atom": 27, "magnetic_order": "ferromagnetic"}, "notes_on_the_results": {"notes": ["By Löwdin's projections, Mn's d orbitals hold 5.76 electrons, and dxy + dx²−y² − (dxz + dyz)/2 − dz² is +0.05, with z along the axis of Vzz. These counts move charge from anions to cations, so they compare only between sites with like neighbours, and to about 0.03 electron. A positive imbalance makes Vzz more positive, but uneven p orbitals, which aren't counted, often outweigh it.", "At Fe1, Fe2, Fe3, P1 and P2, a coarser mesh of k-points may change the gradient by up to a quarter, or by 0.04 × 10²¹ V/m² where it is small.", "Where the asymmetry is near 1, Vzz's sign and axis say little."]}, "run_times": {"this_property": ["r²SCAN single point with electric field gradients, 2 runs (12 atoms, spin-polarised): 90 s (600 k-points) and 2.7 min (1,344 k-points) on 16 vCPUs (AMD EPYC).", "r²SCAN single point (12 atoms, 600 k-points, spin-polarised): 94 s on 16 vCPUs (AMD EPYC).", "Together these used 93 vCPU-minutes."]}}